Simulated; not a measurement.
{"formula": "Sr4SbPBr2", "space_group": "P2/m", "property": "effective masses", "method": {"name": "r²SCAN+rVV10 without spin–orbit coupling or phonons, as the bare bands' conductivity masses, averaged over each edge's carriers at 300 K", "program": "The DFT code and BoltzTraP2 26.3.1", "known_error": "In our tests against HSE06 with spin–orbit coupling, r²SCAN's mean masses were 8% off for the electrons of 12 semiconductors and 13% off for the holes of nine, which were mostly too light."}, "notes": ["A carrier's mass is the harmonic mean over directions.", "The distance to the next band is the least at one k-point, among the states within 0.1 eV of the edge.", "Spin–orbit coupling on its heavy atoms can change the masses markedly.", "The remaining notes are on the crystal's structure and ground state.", "The gap in r²SCAN+rVV10 is typically 20 to 30% too narrow, by our tests."], "structure": {"cell": {"a": 7.807, "b": 4.602, "c": 8.009, "beta": 110.06}, "sites": [["Sr", "2m", 0.2163, 0, 0.7273], ["Sr", "2n", 0.2212, 0.5, 0.2553], ["Sb", "1a", 0, 0, 0], ["P", "1f", 0, 0.5, 0.5], ["Br", "1e", 0.5, 0.5, 0], ["Br", "1g", 0.5, 0, 0.5]], "relaxed_in": "r²SCAN+rVV10", "starting_structure": "a calculated one from the Alexandria database"}, "values": {"electron_mass_mₑ": 0.44, "electron_masses_by_direction_mₑ": {"along b": 0.35, "at 3° from [101]": 0.43, "along [10−1]": 0.6}, "electron_density_of_states_mass_mₑ": 0.67, "effective_density_of_conduction_states_at_300_K_per_cm3": 1.4e+19, "conduction_bottom_at": "Γ", "distance_to_the_next_conduction_band_eV": 0.0, "hole_mass_mₑ": 0.92, "hole_masses_by_direction_mₑ": {"along b": 0.34, "at 9° from [101]": 4.3, "at 7° from [10−1]": 19}, "hole_density_of_states_mass_mₑ": 2.0, "effective_density_of_valence_states_at_300_K_per_cm3": 7e+19, "valence_top_at": "Γ", "distance_to_the_next_valence_band_eV": 0.22}, "ground_state": {"method": "r²SCAN+rVV10", "program": "dft", "energy_above_hull_meV_per_atom": 42, "magnetic_order": "none"}, "run_times": {"this_property": ["r²SCAN+rVV10 single point with band energies, 6 runs (8 atoms, 32 k-points): from 7 s (bands at 63 k-points) to 11 s (bands at 320 k-points) on 16 vCPUs (Intel Xeon), summing to 58 s.", "BoltzTraP2, band interpolation and Boltzmann transport (8 atoms, 4 bands, 649 irreducible k-points): 27 s on 4 vCPUs (Intel Xeon).", "Together these used 17 vCPU-minutes."]}}